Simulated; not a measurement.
{"formula": "Co4NiPt5", "space_group": "P4/mmm", "property": "magnetic ground state among collinear orders", "method": {"name": "r²SCAN", "program": "dft", "known_error": "On metals of V to Ni other than oxides and halides in our tests, it told rightly whether a magnet has a net moment or is an antiferromagnet in 82 of 96, made strong magnets' net moments 14% too large on average, and gave moments to 13 of 22 that have no magnetic order. Its competing phases and elements may have used any of our builds. Put on one zero, their energies agreed within 0.13 meV per atom in nine of ten, but about one magnetic run in fifty ended in another state."}, "notes": ["The moments are spins alone, and a site's is that within a sphere whose radius is about 0.4 of its atom's shortest bond.", "A label such as Co1 counts that element's sites, in the structure's order.", "The values with spin–orbit coupling rest on a further run, with no atom moved and the spins started along c. All the others leave it out.", "Moments that are too large can reverse the polarisation's sign, as they do in iron.", "r²SCAN puts the magnetic metals Cr, Fe and Co too low in energy beside many of their compounds, so one that has been made can seem unstable, most of all where that element is among its competing phases.", "In our tests r²SCAN made most magnetic metals' net moments too large, a few by over half. A weak moment can be several times too large, and even a large one may not be real."], "caution": "Some of these results are doubtful; see the notes after them.", "values": {"magnetic_order": "ferromagnetic", "kind_of_order_is_decided_in_this_method": true, "net_moment_μB_per_formula_unit": 11.07, "magnetisation_T": 0.97, "site_moments_μB": {"Co1": 2.19, "Co2": 2.2, "Ni": 0.94, "Pt1": 0.4, "Pt2": 0.39, "Pt3": 0.4}, "spin_polarisation_at_fermi_level_percent": -63, "with_spin_orbit": {"sizes_of_spin_moments_μB": {"Co": 2.19, "Ni": 0.92, "Pt": 0.39}, "net_spin_moment_μB_per_formula_unit": 10.98}, "without_it_on_the_same_k_points": {"sizes_of_spin_moments_μB": {"Co": 2.2, "Ni": 0.94, "Pt": 0.39}, "net_spin_moment_μB_per_formula_unit": 11.06}, "list_of_orders": [{"order": "parallel spins", "energy_meV_per_magnetic_atom": 0}, {"order": "spins opposed in none of the Co1–Co1 pairs at 2.68 Å, none of the Co1–Ni pairs at 3.66 Å, none of the Co1–Co2 pairs at 3.72 Å and all of the Co2–Co2 pairs at 3.72 Å", "energy_meV_per_magnetic_atom": 13.9}, {"order": "Co opposed to Ni (spins opposed in none of the Co1–Co1 pairs at 2.68 Å, all of the Co1–Ni pairs at 3.66 Å, none of the Co1–Co2 pairs at 3.72 Å and none of the Co2–Co2 pairs at 3.72 Å)", "energy_meV_per_magnetic_atom": 17.1}, {"order": "spins opposed in all of the Co1–Co1 pairs at 2.68 Å, all of the Co1–Ni pairs at 3.66 Å, all of the Co1–Co2 pairs at 3.72 Å and all of the Co2–Co2 pairs at 3.72 Å", "energy_meV_per_magnetic_atom": 114}]}, "structure": {"cell": {"a": 2.682, "c": 18.479}, "sites": [["Co", "2g", 0, 0, 0.1981], ["Co", "2g", 0, 0, 0.3994], ["Ni", "1a", 0, 0, 0], ["Pt", "1d", 0.5, 0.5, 0.5], ["Pt", "2h", 0.5, 0.5, 0.0993], ["Pt", "2h", 0.5, 0.5, 0.2989]], "relaxed_in": "r²SCAN", "starting_structure": "a calculated one from the Alexandria database"}, "ground_state": {"method": "r²SCAN", "program": "dft", "energy_above_hull_meV_per_atom": 5}, "notes_on_the_results": {"notes": ["By their coarse meshes of k-points, the list's energies can be several meV off.", "The polarisation is averaged over about 0.1 eV, and is negative since it favours the minority spin.", "This is the lowest state found from 27 collinear starts. The list's distances and energies, per Co or Ni atom, are from rougher runs with fewer k-points, on the structure relaxed from parallel spins. With the two compared states relaxed and with the full k-points, the best other state lies 13.9 meV per Co or Ni atom higher. The list leaves out further states, from +25 up."]}}